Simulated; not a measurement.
{"formula": "Ba2Ga2SiO7", "space_group": "P2_1", "property": "electric field gradients and quadrupole couplings", "method": {"name": "r²SCAN", "program": "dft", "known_error": "In our tests on 74 crystals, 83 quadrupole couplings of various elements lay typically 10% from the measured ones, and within 25% four times in five, though small ones can be far off."}, "notes": ["The gradients are for atoms at rest. Vzz is the tensor's principal value of largest size. A coupling is the size of eQVzz/h, for the isotope's tabulated quadrupole moment Q (Stone, IAEA, INDC(NDS)-0833, 2021). A site's number counts its element's sites in the structure's order.", "The remaining notes are on the crystal's structure and ground state.", "The gap in r²SCAN is typically 20 to 30% too narrow, by our tests."], "caution": "Some of these results are doubtful; see the notes after them.", "values": {"sites": {"Ba1": {"Vzz_1e21_V_per_m2": 8.86, "asymmetry": 0.38, "isotope": "137Ba", "quadrupole_coupling_size_MHz": 50.6, "highest_NQR_line_MHz": 25.9}, "Ba2": {"Vzz_1e21_V_per_m2": -10.9, "asymmetry": 0.85, "isotope": "137Ba", "quadrupole_coupling_size_MHz": 62.2, "highest_NQR_line_MHz": 34.6}, "Ga1": {"Vzz_1e21_V_per_m2": -7.46, "asymmetry": 0.58, "Vzz_axis": "towards a neighbouring O", "isotope": "69Ga", "quadrupole_coupling_size_MHz": 30.8, "highest_NQR_line_MHz": 16.3}, "Ga2": {"Vzz_1e21_V_per_m2": 6.94, "asymmetry": 0.28, "Vzz_axis": "at 73° to its shortest bond (to O)", "isotope": "69Ga", "quadrupole_coupling_size_MHz": 28.7, "highest_NQR_line_MHz": 14.5}, "Si": {"Vzz_1e21_V_per_m2": -2.59, "asymmetry": 0.1}, "O1": {"Vzz_1e21_V_per_m2": 7.7, "asymmetry": 0.18, "isotope": "17O", "quadrupole_coupling_size_MHz": 4.77, "highest_NQR_line_MHz": 1.42}, "O2": {"Vzz_1e21_V_per_m2": 4.48, "asymmetry": 0.16, "isotope": "17O", "quadrupole_coupling_size_MHz": 2.77, "highest_NQR_line_MHz": 0.827}, "O3": {"Vzz_1e21_V_per_m2": 7.26, "asymmetry": 0.86, "isotope": "17O", "quadrupole_coupling_size_MHz": 4.5, "highest_NQR_line_MHz": 1.22}, "O4": {"Vzz_1e21_V_per_m2": 7.48, "asymmetry": 0.83, "isotope": "17O", "quadrupole_coupling_size_MHz": 4.63, "highest_NQR_line_MHz": 1.26}, "O5": {"Vzz_1e21_V_per_m2": 6.95, "asymmetry": 0.65, "isotope": "17O", "quadrupole_coupling_size_MHz": 4.3, "highest_NQR_line_MHz": 1.21}, "O6": {"Vzz_1e21_V_per_m2": 7.13, "asymmetry": 0.6, "isotope": "17O", "quadrupole_coupling_size_MHz": 4.41, "highest_NQR_line_MHz": 1.25}, "O7": {"Vzz_1e21_V_per_m2": 6.48, "asymmetry": 0.49, "isotope": "17O", "quadrupole_coupling_size_MHz": 4.01, "highest_NQR_line_MHz": 1.15}}}, "structure": {"cell": {"a": 5.602, "b": 8.142, "c": 8.146, "beta": 89.99}, "sites": [["Ba", "2a", 0.0022, 0, 0.0919], ["Ba", "2a", 0.0144, 0.6757, 0.4176], ["Ga", "2a", 0.4751, 0.4773, 0.6082], ["Ga", "2a", 0.4994, 0.3354, 0.2456], ["Si", "2a", 0.4616, 0.1953, 0.8902], ["O", "2a", 0.2064, 0.9796, 0.3869], ["O", "2a", 0.2531, 0.6953, 0.1038], ["O", "2a", 0.3129, 0.6654, 0.6808], ["O", "2a", 0.318, 0.4144, 0.4157], ["O", "2a", 0.3307, 0.2518, 0.0647], ["O", "2a", 0.3386, 0.0158, 0.8441], ["O", "2a", 0.3494, 0.3217, 0.7543]], "relaxed_in": "r²SCAN", "starting_structure": "a guess, made by putting other elements into another crystal's structure, and relaxing or resizing it with learned potentials"}, "ground_state": {"method": "r²SCAN", "program": "dft", "energy_above_hull_meV_per_atom": 0, "magnetic_order": "none"}, "notes_on_the_results": {"notes": ["By Löwdin's projections, Ga1's p orbital along the axis of Vzz holds 0.46 electrons, and the two across it 0.42 each on average; Ga2's p orbital along the axis of Vzz holds 0.39 electrons, and the two across it 0.43 each on average. These counts move charge from anions to cations, so they compare only between sites with like neighbours, and to about 0.03 electron. In our tests an imbalance of under 0.2 electron followed the gradient poorly.", "Where the asymmetry is near 1, Vzz's sign and axis say little."]}, "run_times": {"this_property": ["r²SCAN single point with electric field gradients (24 atoms, 112 k-points): 16 s on 16 vCPUs (AMD EPYC).", "r²SCAN single point (24 atoms, 112 k-points): 41 s on 16 vCPUs (AMD EPYC).", "Together these used 15 vCPU-minutes."]}}